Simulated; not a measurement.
{"series": "exchange with a surface group, as the face changes (reaction: BCl₃(g) + H* → BCl₂* + HCl(g); crystal: Ge; cover of the other sites: H; at a surface Ge atom)", "what_changes": "the face", "about": "These values are gathered from the members' own records, and the series may have further members that aren't given here. A pair of members is compared in the methods that have both. The methods disagree on it if two put it in opposite orders, each by more than any stated margin, and it's otherwise too close to tell if one is within that margin. Signs are counted likewise. A percentage is null where the mean size is within the margin. Agreement between methods doesn't show that they're right.", "quantities": [{"quantity": "the barrier from the lowest earlier minimum on the surface to the saddle, in eV", "methods_and_checks": ["Plane-wave PAW DFT on slabs in the DFT code, with no zero-point terms. A learned potential proposed the structures, r²SCAN+rVV10 converged them, and any other method is a single point on those. This sort of step hasn't been checked against measurements. Where 17 of our saddles' energies from the gas were set against experiments, mostly for small molecules on silicon and metals, r²SCAN+rVV10 was off by 0.38 eV on average (70% of their mean size), and too low in 16. On the same structures the error was 0.30 eV (55%) in rev-vdW-DF2, 0.28 eV (51%) in RPBE. RPBE has no dispersion term, so can put a state that dispersion binds, as it does a large adsorbed molecule, far too high. The methods' agreement is therefore also counted without it. A value “on a cluster” is a hybrid's on the slab, corrected to the named method on a cluster that is cut from it, and so isn't independent of that hybrid's."], "members": [{"member": "(001)-2×1", "r²SCAN+rVV10": 1.35, "CCSD(T) on a cluster": 1.5, "HSE06-D3(BJ)": 1.4, "rev-vdW-DF2": 1.3, "RPBE": 1.28, "ωB97M-V": 1.55}, {"member": "(110)", "r²SCAN+rVV10": 1.69, "CCSD(T) on a cluster": 1.99, "HSE06-D3(BJ)": 1.7, "rev-vdW-DF2": 1.6, "RPBE": 1.94, "ωB97M-V": 2.03}, {"member": "(111)", "r²SCAN+rVV10": 1.33, "CCSD(T) on a cluster": 1.45, "HSE06-D3(BJ)": 1.39, "rev-vdW-DF2": 1.29, "RPBE": 1.5, "ωB97M-V": 1.49}], "agreement": {"margin": 0.03, "all methods but CCSD(T) on a cluster and RPBE": {"on_each_member's_sign": {"agree": 3, "disagree": 0}, "on_each_pair's_order": {"agree": 2, "disagree": 0, "too_close_to_tell": 1}}, "all methods": {"on_each_member's_sign": {"agree": 3, "disagree": 0}, "on_each_pair's_order": {"agree": 2, "disagree": 1}}, "HSE06-D3(BJ) against r²SCAN+rVV10": {"on_each_member's_sign": {"agree": 3, "disagree": 0}, "on_each_pair's_order": {"agree": 2, "disagree": 0, "too_close_to_tell": 1}, "mean_difference": 0.04, "mean_absolute_difference_as_percent_of_the_mean_size": 2.7, "mean_absolute_difference_in_changes_between_members_as_percent_of_their_mean_size": 13.9}, "rev-vdW-DF2 against r²SCAN+rVV10": {"on_each_member's_sign": {"agree": 3, "disagree": 0}, "on_each_pair's_order": {"agree": 2, "disagree": 0, "too_close_to_tell": 1}, "mean_difference": -0.06, "mean_absolute_difference_as_percent_of_the_mean_size": 4.1, "mean_absolute_difference_in_changes_between_members_as_percent_of_their_mean_size": 13.9}, "ωB97M-V against r²SCAN+rVV10": {"on_each_member's_sign": {"agree": 3, "disagree": 0}, "on_each_pair's_order": {"agree": 2, "disagree": 0, "too_close_to_tell": 1}, "mean_difference": 0.233, "mean_absolute_difference_as_percent_of_the_mean_size": 16.0, "mean_absolute_difference_in_changes_between_members_as_percent_of_their_mean_size": 50.0}, "CCSD(T) on a cluster against r²SCAN+rVV10": {"on_each_member's_sign": {"agree": 3, "disagree": 0}, "on_each_pair's_order": {"agree": 2, "disagree": 0, "too_close_to_tell": 1}, "mean_difference": 0.19, "mean_absolute_difference_as_percent_of_the_mean_size": 13.0, "mean_absolute_difference_in_changes_between_members_as_percent_of_their_mean_size": 50.0}, "RPBE against r²SCAN+rVV10": {"on_each_member's_sign": {"agree": 3, "disagree": 0}, "on_each_pair's_order": {"agree": 2, "disagree": 0, "too_close_to_tell": 1}, "mean_difference": 0.117, "mean_absolute_difference_as_percent_of_the_mean_size": 11.2, "mean_absolute_difference_in_changes_between_members_as_percent_of_their_mean_size": 88.9}}}, {"quantity": "the largest rise on the whole way from the reactants to the products, any desorption included, in eV", "methods_and_checks": ["Plane-wave PAW DFT on slabs in the DFT code, with no zero-point terms. A learned potential proposed the structures, r²SCAN+rVV10 converged them, and any other method is a single point on those. This sort of step hasn't been checked against measurements. Where 17 of our saddles' energies from the gas were set against experiments, mostly for small molecules on silicon and metals, r²SCAN+rVV10 was off by 0.38 eV on average (70% of their mean size), and too low in 16. On the same structures the error was 0.30 eV (55%) in rev-vdW-DF2, 0.28 eV (51%) in RPBE. RPBE has no dispersion term, so can put a state that dispersion binds, as it does a large adsorbed molecule, far too high. The methods' agreement is therefore also counted without it. A value “on a cluster” is a hybrid's on the slab, corrected to the named method on a cluster that is cut from it, and so isn't independent of that hybrid's."], "members": [{"member": "(001)-2×1", "r²SCAN+rVV10": 1.35, "CCSD(T) on a cluster": 1.5, "HSE06-D3(BJ)": 1.4, "rev-vdW-DF2": 1.3, "RPBE": 1.76, "ωB97M-V": 1.55}, {"member": "(110)", "r²SCAN+rVV10": 1.69, "CCSD(T) on a cluster": 1.99, "HSE06-D3(BJ)": 1.7, "rev-vdW-DF2": 1.6, "RPBE": 2.09, "ωB97M-V": 2.03}, {"member": "(111)", "r²SCAN+rVV10": 1.33, "CCSD(T) on a cluster": 1.45, "HSE06-D3(BJ)": 1.39, "rev-vdW-DF2": 1.29, "RPBE": 1.95, "ωB97M-V": 1.49}], "agreement": {"margin": 0.03, "all methods but CCSD(T) on a cluster and RPBE": {"on_each_member's_sign": {"agree": 3, "disagree": 0}, "on_each_pair's_order": {"agree": 2, "disagree": 0, "too_close_to_tell": 1}}, "all methods": {"on_each_member's_sign": {"agree": 3, "disagree": 0}, "on_each_pair's_order": {"agree": 2, "disagree": 1}}, "HSE06-D3(BJ) against r²SCAN+rVV10": {"on_each_member's_sign": {"agree": 3, "disagree": 0}, "on_each_pair's_order": {"agree": 2, "disagree": 0, "too_close_to_tell": 1}, "mean_difference": 0.04, "mean_absolute_difference_as_percent_of_the_mean_size": 2.7, "mean_absolute_difference_in_changes_between_members_as_percent_of_their_mean_size": 13.9}, "rev-vdW-DF2 against r²SCAN+rVV10": {"on_each_member's_sign": {"agree": 3, "disagree": 0}, "on_each_pair's_order": {"agree": 2, "disagree": 0, "too_close_to_tell": 1}, "mean_difference": -0.06, "mean_absolute_difference_as_percent_of_the_mean_size": 4.1, "mean_absolute_difference_in_changes_between_members_as_percent_of_their_mean_size": 13.9}, "ωB97M-V against r²SCAN+rVV10": {"on_each_member's_sign": {"agree": 3, "disagree": 0}, "on_each_pair's_order": {"agree": 2, "disagree": 0, "too_close_to_tell": 1}, "mean_difference": 0.233, "mean_absolute_difference_as_percent_of_the_mean_size": 16.0, "mean_absolute_difference_in_changes_between_members_as_percent_of_their_mean_size": 50.0}, "CCSD(T) on a cluster against r²SCAN+rVV10": {"on_each_member's_sign": {"agree": 3, "disagree": 0}, "on_each_pair's_order": {"agree": 2, "disagree": 0, "too_close_to_tell": 1}, "mean_difference": 0.19, "mean_absolute_difference_as_percent_of_the_mean_size": 13.0, "mean_absolute_difference_in_changes_between_members_as_percent_of_their_mean_size": 50.0}, "RPBE against r²SCAN+rVV10": {"on_each_member's_sign": {"agree": 3, "disagree": 0}, "on_each_pair's_order": {"agree": 2, "disagree": 0, "too_close_to_tell": 1}, "mean_difference": 0.477, "mean_absolute_difference_as_percent_of_the_mean_size": 32.7, "mean_absolute_difference_in_changes_between_members_as_percent_of_their_mean_size": 61.1}}}, {"quantity": "the saddle's energy from the gas, in eV", "methods_and_checks": ["Plane-wave PAW DFT on slabs in the DFT code, with no zero-point terms. A learned potential proposed the structures, r²SCAN+rVV10 converged them, and any other method is a single point on those. This sort of step hasn't been checked against measurements. Where 17 of our saddles' energies from the gas were set against experiments, mostly for small molecules on silicon and metals, r²SCAN+rVV10 was off by 0.38 eV on average (70% of their mean size), and too low in 16. On the same structures the error was 0.30 eV (55%) in rev-vdW-DF2, 0.28 eV (51%) in RPBE. RPBE has no dispersion term, so can put a state that dispersion binds, as it does a large adsorbed molecule, far too high. The methods' agreement is therefore also counted without it. A value “on a cluster” is a hybrid's on the slab, corrected to the named method on a cluster that is cut from it, and so isn't independent of that hybrid's."], "members": [{"member": "(001)-2×1", "r²SCAN+rVV10": 1.05, "CCSD(T) on a cluster": 1.26, "HSE06-D3(BJ)": 0.97, "rev-vdW-DF2": 1.01, "RPBE": 1.76, "ωB97M-V": 1.3}, {"member": "(110)", "r²SCAN+rVV10": 1.41, "CCSD(T) on a cluster": 1.67, "HSE06-D3(BJ)": 1.33, "rev-vdW-DF2": 1.33, "RPBE": 2.09, "ωB97M-V": 1.7}, {"member": "(111)", "r²SCAN+rVV10": 1.13, "CCSD(T) on a cluster": 1.33, "HSE06-D3(BJ)": 1.04, "rev-vdW-DF2": 1.07, "RPBE": 1.95, "ωB97M-V": 1.37}], "agreement": {"margin": 0.03, "all methods but CCSD(T) on a cluster and RPBE": {"on_each_member's_sign": {"agree": 3, "disagree": 0}, "on_each_pair's_order": {"agree": 3, "disagree": 0}}, "all methods": {"on_each_member's_sign": {"agree": 3, "disagree": 0}, "on_each_pair's_order": {"agree": 3, "disagree": 0}}, "HSE06-D3(BJ) against r²SCAN+rVV10": {"on_each_member's_sign": {"agree": 3, "disagree": 0}, "on_each_pair's_order": {"agree": 3, "disagree": 0}, "mean_difference": -0.0833, "mean_absolute_difference_as_percent_of_the_mean_size": 7.0, "mean_absolute_difference_in_changes_between_members_as_percent_of_their_mean_size": 2.8}, "rev-vdW-DF2 against r²SCAN+rVV10": {"on_each_member's_sign": {"agree": 3, "disagree": 0}, "on_each_pair's_order": {"agree": 3, "disagree": 0}, "mean_difference": -0.06, "mean_absolute_difference_as_percent_of_the_mean_size": 5.0, "mean_absolute_difference_in_changes_between_members_as_percent_of_their_mean_size": 11.1}, "ωB97M-V against r²SCAN+rVV10": {"on_each_member's_sign": {"agree": 3, "disagree": 0}, "on_each_pair's_order": {"agree": 3, "disagree": 0}, "mean_difference": 0.26, "mean_absolute_difference_as_percent_of_the_mean_size": 21.7, "mean_absolute_difference_in_changes_between_members_as_percent_of_their_mean_size": 13.9}, "CCSD(T) on a cluster against r²SCAN+rVV10": {"on_each_member's_sign": {"agree": 3, "disagree": 0}, "on_each_pair's_order": {"agree": 3, "disagree": 0}, "mean_difference": 0.223, "mean_absolute_difference_as_percent_of_the_mean_size": 18.7, "mean_absolute_difference_in_changes_between_members_as_percent_of_their_mean_size": 16.7}, "RPBE against r²SCAN+rVV10": {"on_each_member's_sign": {"agree": 3, "disagree": 0}, "on_each_pair's_order": {"agree": 3, "disagree": 0}, "mean_difference": 0.737, "mean_absolute_difference_as_percent_of_the_mean_size": 61.6, "mean_absolute_difference_in_changes_between_members_as_percent_of_their_mean_size": 38.9}}}, {"quantity": "the adsorption energy, in eV", "methods_and_checks": ["Plane-wave PAW DFT on slabs in the DFT code, with no zero-point terms. A learned potential proposed the structures, r²SCAN+rVV10 converged them, and any other method is a single point on those. This sort of step hasn't been checked against measurements. Where 17 of our saddles' energies from the gas were set against experiments, mostly for small molecules on silicon and metals, r²SCAN+rVV10 was off by 0.38 eV on average (70% of their mean size), and too low in 16. On the same structures the error was 0.30 eV (55%) in rev-vdW-DF2, 0.28 eV (51%) in RPBE. RPBE has no dispersion term, so can put a state that dispersion binds, as it does a large adsorbed molecule, far too high. The methods' agreement is therefore also counted without it. A value “on a cluster” is a hybrid's on the slab, corrected to the named method on a cluster that is cut from it, and so isn't independent of that hybrid's."], "members": [{"member": "(001)-2×1", "r²SCAN+rVV10": -0.3, "CCSD(T) on a cluster": -0.24, "HSE06-D3(BJ)": -0.43, "rev-vdW-DF2": -0.29, "RPBE": 0.48, "ωB97M-V": -0.25}, {"member": "(110)", "r²SCAN+rVV10": -0.28, "CCSD(T) on a cluster": -0.32, "HSE06-D3(BJ)": -0.37, "rev-vdW-DF2": -0.27, "RPBE": 0.15, "ωB97M-V": -0.33}, {"member": "(111)", "r²SCAN+rVV10": -0.21, "CCSD(T) on a cluster": -0.12, "HSE06-D3(BJ)": -0.35, "rev-vdW-DF2": -0.22, "RPBE": 0.44, "ωB97M-V": -0.12}], "agreement": {"margin": 0.03, "all methods but CCSD(T) on a cluster and RPBE": {"on_each_member's_sign": {"agree": 3, "disagree": 0}, "on_each_pair's_order": {"agree": 1, "disagree": 1, "too_close_to_tell": 1}}, "all methods": {"on_each_member's_sign": {"agree": 0, "disagree": 3}, "on_each_pair's_order": {"agree": 0, "disagree": 2, "too_close_to_tell": 1}}, "HSE06-D3(BJ) against r²SCAN+rVV10": {"on_each_member's_sign": {"agree": 3, "disagree": 0}, "on_each_pair's_order": {"agree": 1, "disagree": 0, "too_close_to_tell": 2}, "mean_difference": -0.12, "mean_absolute_difference_as_percent_of_the_mean_size": 45.6, "mean_absolute_difference_in_changes_between_members_as_percent_of_their_mean_size": 55.6}, "rev-vdW-DF2 against r²SCAN+rVV10": {"on_each_member's_sign": {"agree": 3, "disagree": 0}, "on_each_pair's_order": {"agree": 2, "disagree": 0, "too_close_to_tell": 1}, "mean_difference": 0.00333, "mean_absolute_difference_as_percent_of_the_mean_size": 3.8, "mean_absolute_difference_in_changes_between_members_as_percent_of_their_mean_size": 22.2}, "ωB97M-V against r²SCAN+rVV10": {"on_each_member's_sign": {"agree": 3, "disagree": 0}, "on_each_pair's_order": {"agree": 2, "disagree": 0, "too_close_to_tell": 1}, "mean_difference": 0.03, "mean_absolute_difference_as_percent_of_the_mean_size": 24.1, "mean_absolute_difference_in_changes_between_members_as_percent_of_their_mean_size": 155.6}, "CCSD(T) on a cluster against r²SCAN+rVV10": {"on_each_member's_sign": {"agree": 3, "disagree": 0}, "on_each_pair's_order": {"agree": 2, "disagree": 0, "too_close_to_tell": 1}, "mean_difference": 0.0367, "mean_absolute_difference_as_percent_of_the_mean_size": 24.1, "mean_absolute_difference_in_changes_between_members_as_percent_of_their_mean_size": 144.4}, "RPBE against r²SCAN+rVV10": {"on_each_member's_sign": {"agree": 0, "disagree": 3}, "on_each_pair's_order": {"agree": 1, "disagree": 1, "too_close_to_tell": 1}, "mean_difference": 0.62, "mean_absolute_difference_as_percent_of_the_mean_size": 235.4, "mean_absolute_difference_in_changes_between_members_as_percent_of_their_mean_size": 388.9}}}, {"quantity": "the reaction energy, in eV", "methods_and_checks": ["Plane-wave PAW DFT on slabs in the DFT code, with no zero-point terms. A learned potential proposed the structures, r²SCAN+rVV10 converged them, and any other method is a single point on those. This sort of step hasn't been checked against measurements. Where 17 of our saddles' energies from the gas were set against experiments, mostly for small molecules on silicon and metals, r²SCAN+rVV10 was off by 0.38 eV on average (70% of their mean size), and too low in 16. On the same structures the error was 0.30 eV (55%) in rev-vdW-DF2, 0.28 eV (51%) in RPBE. RPBE has no dispersion term, so can put a state that dispersion binds, as it does a large adsorbed molecule, far too high. The methods' agreement is therefore also counted without it. A value “on a cluster” is a hybrid's on the slab, corrected to the named method on a cluster that is cut from it, and so isn't independent of that hybrid's."], "members": [{"member": "(001)-2×1", "r²SCAN+rVV10": 0.51, "CCSD(T) on a cluster": 0.4, "HSE06-D3(BJ)": 0.37, "rev-vdW-DF2": 0.48, "RPBE": 0.75, "ωB97M-V": 0.48}, {"member": "(110)", "r²SCAN+rVV10": 0.67, "HSE06-D3(BJ)": 0.53, "rev-vdW-DF2": 0.65, "RPBE": 1.0, "ωB97M-V": 0.62}, {"member": "(111)", "r²SCAN+rVV10": 0.55, "CCSD(T) on a cluster": 0.42, "HSE06-D3(BJ)": 0.39, "rev-vdW-DF2": 0.51, "RPBE": 0.84, "ωB97M-V": 0.49}], "agreement": {"margin": 0.03, "all methods but CCSD(T) on a cluster and RPBE": {"on_each_member's_sign": {"agree": 3, "disagree": 0}, "on_each_pair's_order": {"agree": 2, "disagree": 0, "too_close_to_tell": 1}}, "all methods": {"on_each_member's_sign": {"agree": 3, "disagree": 0}, "on_each_pair's_order": {"agree": 2, "disagree": 0, "too_close_to_tell": 1}}, "HSE06-D3(BJ) against r²SCAN+rVV10": {"on_each_member's_sign": {"agree": 3, "disagree": 0}, "on_each_pair's_order": {"agree": 2, "disagree": 0, "too_close_to_tell": 1}, "mean_difference": -0.147, "mean_absolute_difference_as_percent_of_the_mean_size": 25.4, "mean_absolute_difference_in_changes_between_members_as_percent_of_their_mean_size": 12.5}, "rev-vdW-DF2 against r²SCAN+rVV10": {"on_each_member's_sign": {"agree": 3, "disagree": 0}, "on_each_pair's_order": {"agree": 2, "disagree": 0, "too_close_to_tell": 1}, "mean_difference": -0.03, "mean_absolute_difference_as_percent_of_the_mean_size": 5.2, "mean_absolute_difference_in_changes_between_members_as_percent_of_their_mean_size": 12.5}, "ωB97M-V against r²SCAN+rVV10": {"on_each_member's_sign": {"agree": 3, "disagree": 0}, "on_each_pair's_order": {"agree": 2, "disagree": 0, "too_close_to_tell": 1}, "mean_difference": -0.0467, "mean_absolute_difference_as_percent_of_the_mean_size": 8.1, "mean_absolute_difference_in_changes_between_members_as_percent_of_their_mean_size": 18.8}, "RPBE against r²SCAN+rVV10": {"on_each_member's_sign": {"agree": 3, "disagree": 0}, "on_each_pair's_order": {"agree": 3, "disagree": 0}, "mean_difference": 0.287, "mean_absolute_difference_as_percent_of_the_mean_size": 49.7, "mean_absolute_difference_in_changes_between_members_as_percent_of_their_mean_size": 56.2}, "CCSD(T) on a cluster against r²SCAN+rVV10": {"on_each_member's_sign": {"agree": 2, "disagree": 0}, "on_each_pair's_order": {"agree": 0, "disagree": 0, "too_close_to_tell": 1}, "mean_difference": -0.12, "mean_absolute_difference_as_percent_of_the_mean_size": 22.6, "mean_absolute_difference_in_changes_between_members_as_percent_of_their_mean_size": 50.0}}}]}